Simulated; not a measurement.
{"formula": "KVF3", "space_group": "Pm-3m", "property": "phonon spectrum", "method": {"name": "harmonic phonons by finite displacements in r²SCAN+U", "program": "Our DFT code for the forces and phonopy 4.13 for the interpolation, with our own scripts for the force constants and sums", "known_error": "In our tests of r²SCAN, 11 of 136 crystals with a measured structure had an imaginary mode, and in 7 crystals whose lowest mode was at 20i to 73i cm⁻¹, VASP's lay within 9 cm⁻¹ of it."}, "notes": ["The force constants are from frozen waves at 6 distinct wavevectors, on a superlattice that is at least 14 Å across.", "The LO–TO splitting is from Born charges and ε∞ found by perturbation theory in our DFT code with PBEsol+U, on the crystal as relaxed in PBEsol+U, with a U of 2.4 eV on V, so the longitudinal modes and the highest frequency are less sure than the rest.", "The optical frequencies at Γ are without the shift of the longitudinal modes.", "The zone's boundary is listed only where a wave doubles the cell.", "The dispersion's lines are in the reciprocal axes of the conventional cell, and run from Γ up to the wave that doubles the primitive cell. A point with * is interpolated, which is least sure for the lowest branches, and can make a real mode imaginary. At ζ = 0 the longitudinal modes have their shift for that direction.", "A negative frequency is an imaginary one.", "The remaining notes are on the crystal's structure and ground state.", "In our tests on five chlorides and bromides, the gap in r²SCAN with a U was up to 1.5 eV too narrow. We have tested no fluoride, whose gap may be several eV too narrow.", "r²SCAN+U can choose the wrong magnetic order, or give one to a crystal that really has none."], "caution": "Some of these results are doubtful; see the notes after them.", "structure": {"cell": {"a": 4.138}, "sites": [["K", "1a", 0, 0, 0], ["V", "1b", 0.5, 0.5, 0.5], ["F", "3c", 0, 0.5, 0.5]], "relaxed_in": "r²SCAN+U (U = 1 eV on V)", "starting_structure": "a measured one from the Crystallography Open Database"}, "values": {"has_imaginary_modes": true, "most_imaginary_frequency_cm-1": -34, "most_imaginary_at": "R", "highest_frequency_cm-1": 563, "optical_frequencies_at_gamma_cm-1": [110, 110, 110, 168, 168, 168, 226, 226, 226, 479, 479, 479], "highest_longitudinal_frequency_at_gamma_cm-1": 563, "frequencies_at_zone_boundary_cm-1": {"R": [-34, -34, -34, 112, 112, 112, 204, 204, 204, 317, 317, 317, 446, 446, 545], "M": [-28, 91, 113, 113, 135, 135, 154, 169, 169, 219, 331, 331, 446, 479, 530], "X": [93, 93, 99, 99, 134, 134, 149, 176, 177, 209, 209, 355, 479, 479, 509]}, "dispersion_cm-1": {"(ζ, 0, 0)": {"ζ = 0": [0, 0, 0, 110, 110, 150, 168, 168, 168, 226, 226, 245, 479, 479, 563], "ζ = 1/8*": [26, 26, 67, 109, 109, 157, 166, 166, 169, 223, 223, 254, 479, 479, 560], "ζ = 1/4*": [52, 52, 106, 106, 113, 158, 158, 170, 172, 217, 217, 286, 479, 479, 548], "ζ = 3/8*": [77, 77, 102, 102, 139, 144, 144, 175, 177, 211, 211, 330, 479, 479, 525], "ζ = 1/2": [93, 93, 99, 99, 134, 134, 149, 176, 177, 209, 209, 355, 479, 479, 509]}, "(ζ, ζ, 0)": {"ζ = 0": [0, 0, 0, 110, 110, 150, 168, 168, 168, 226, 226, 245, 479, 479, 563], "ζ = 1/8*": [37, 59, 80, 108, 117, 151, 162, 164, 172, 220, 234, 256, 477, 479, 560], "ζ = 1/4": [72, 90, 104, 116, 119, 152, 155, 162, 185, 202, 264, 284, 469, 479, 550], "ζ = 3/8*": [58, 91, 110, 113, 117, 141, 165, 169, 176, 209, 309, 317, 455, 479, 537], "ζ = 1/2": [-28, 91, 113, 113, 135, 135, 154, 169, 169, 219, 331, 331, 446, 479, 530]}, "(ζ, ζ, ζ)": {"ζ = 0": [0, 0, 0, 110, 110, 150, 168, 168, 168, 226, 226, 245, 479, 479, 563], "ζ = 1/8*": [63, 63, 90, 116, 116, 147, 155, 169, 169, 231, 231, 256, 477, 477, 560], "ζ = 1/4*": [93, 93, 112, 112, 114, 118, 176, 180, 180, 255, 255, 279, 469, 469, 555], "ζ = 3/8*": [57, 57, 58, 109, 109, 110, 197, 197, 201, 296, 296, 304, 455, 455, 550], "ζ = 1/2": [-34, -34, -34, 112, 112, 112, 204, 204, 204, 317, 317, 317, 446, 446, 545]}}, "density_of_states": {"bin_width_cm-1": 40, "percent_of_modes": [1, 5, 26, 11, 15, 9, 4, 5, 4, 0, 0, 13, 0, 6, 0], "percent_imaginary": 0.5}, "mean_frequency_cm-1": null, "zero_point_energy_meV_per_atom": null, "vibrational_entropy_J_per_K_mol_atoms": null, "isochoric_heat_capacity_J_per_K_mol_atoms": null}, "ground_state": {"method": "r²SCAN+U", "program": "our DFT code", "energy_above_hull_meV_per_atom": 0, "magnetic_order": "antiferromagnetic"}, "notes_on_the_results": {"notes": ["There are imaginary modes at 2 of the 6 wavevectors that were calculated. The lowest calculated mode is 34i cm⁻¹ at R. It has 100% of its kinetic energy on F. F moves furthest. So the crystal would distort at 0 K, unless zero-point motion prevents it. Heat can make such a structure stable, which harmonic phonons can't show.", "The sums over the modes don't count as values, since they need every mode to be real. With every imaginary mode, which is 0.5% of all, taken as a real one of the same size, the sums over the zone give a mean frequency of 228 cm⁻¹, a zero-point energy of 42.5 meV per atom, and at 298 K an entropy of 29.4 and a heat capacity of 22.0 J/(K·mol of atoms). The lowest gap in the spectrum runs from 355 to 446 cm⁻¹.", "The forces are those of its calculated antiferromagnetic order at 0 K."]}, "run_times": {"this_property": ["Our DFT code, r²SCAN+U single point (10 atoms, 128 k-points, spin-polarised): 8 s on 4 vCPUs (AMD EPYC).", "Our DFT code, r²SCAN+U single point, 15 runs (spin-polarised): from 8 s (10 atoms, 128 k-points) to 33 s (40 atoms, 32 k-points) on 16 vCPUs (AMD EPYC), summing to 4.9 min.", "Our DFT code, PBEsol+U single point, 2 runs (10 atoms, spin-polarised): 5 s (4×4×4 k-mesh) and 9 s (7×7×7 k-mesh) on 4 vCPUs (AMD EPYC).", "Our DFT code, PBEsol+U relaxation (10 atoms, 4×4×4 k-mesh, spin-polarised, 5 steps): 8 s on 4 vCPUs (AMD EPYC).", "Our DFT code, PBEsol+U single point with band energies, 2 runs (10 atoms, 7×7×7 k-mesh, spin-polarised): 11 s (bands at 12 k-points) and 12 s (bands at 33 k-points) on 4 vCPUs (AMD EPYC).", "Our DFT code, PBEsol+U DFPT permittivity and Born charges with their ground state (10 atoms, 5×5×5 k-mesh, further k-points of its own for the field's response, spin-polarised): 26 s on 4 vCPUs (AMD EPYC).", "phonopy, phonon spectrum and thermal properties from given force constants (5 atoms): 2 s on 4 vCPUs (AMD EPYC).", "phonopy, phonon density of states from given force constants (5 atoms): 2 s on 4 vCPUs (AMD EPYC).", "phonopy, phonon dispersion from given force constants (5 atoms): 2 s on 4 vCPUs (AMD EPYC).", "Together these used 84 vCPU-minutes."]}}